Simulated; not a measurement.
{"formula": "Ba2RhPtN", "space_group": "P4/mmm", "property": "electric field gradients and quadrupole couplings", "method": {"name": "r²SCAN+rVV10", "program": "dft", "known_error": "In our tests on 74 crystals, none a known magnet or with a U, 83 quadrupole couplings lay typically 10% from the measured ones, but small ones can be far off, and in four salts with nearly degenerate d orbitals Fe's Mössbauer splittings were mostly 1.6 to 3 times too large."}, "notes": ["The gradients are for atoms at rest. Vzz is the tensor's principal value of largest size. A coupling is the size of eQVzz/h, for the isotope's tabulated quadrupole moment Q (Stone, IAEA, INDC(NDS)-0833, 2021).", "Spin–orbit coupling is left out, which can move the gradients at and beside Pt. In our tests it moved some heavy elements' by next to nothing, and Bi's in Bi₂Se₃ by over half.", "The gradients are those of the magnetic state, whose order, uneven filling of the orbitals or slight distortion can give a site a gradient or an asymmetry that the structure's symmetry forbids. Where it makes a site's atoms differ, the largest is given. An NQR line leaves out the hyperfine field of that order, which would split it."], "caution": "Some of these results are doubtful; see the notes after them.", "structure": {"cell": {"a": 5.644, "c": 3.742}, "sites": [["Ba", "2e", 0, 0.5, 0.5], ["Rh", "1a", 0, 0, 0], ["Pt", "1c", 0.5, 0.5, 0], ["N", "1b", 0, 0, 0.5]], "relaxed_in": "r²SCAN+rVV10", "starting_structure": "a calculated one from the Alexandria database"}, "values": {"sites": {"Ba": {"Vzz_1e21_V_per_m2": -16.9, "asymmetry": 0.54, "isotope": "137Ba", "quadrupole_coupling_size_MHz": 96.2, "highest_NQR_line_MHz": 50.4}, "Rh": {"Vzz_1e21_V_per_m2": -19.5, "asymmetry": 0.0}, "Pt": {"Vzz_1e21_V_per_m2": null}, "N": {"Vzz_1e21_V_per_m2": -4.76, "asymmetry": 0.01, "Vzz_axis": "along c (towards a neighbouring Rh)", "isotope": "14N", "quadrupole_coupling_size_MHz": 2.35, "highest_NQR_line_MHz": 1.77}}}, "ground_state": {"method": "r²SCAN+rVV10", "program": "dft", "energy_above_hull_meV_per_atom": 68, "magnetic_order": "antiferromagnetic"}, "notes_on_the_results": {"notes": ["In 10²¹ V/m², Vzz comes out as −7.43 (asymmetry 0.00) at Pt. That isn't given as a value, since it's what is left of large parts that cancel, on which our codes have disagreed.", "By Löwdin's projections, N's p orbital along the axis of Vzz holds 1.46 electrons, and the two across it 1.30 each on average. These counts move charge from anions to cations, so they compare only between sites with like neighbours, and to about 0.03 electron. In our tests an imbalance of under 0.2 electron followed the gradient poorly.", "At Ba and Rh, a coarser mesh of k-points may change the gradient by up to a quarter, or by 0.04 × 10²¹ V/m² where it is small.", "The remaining notes are on the crystal's structure and ground state.", "Only some starts reach its moments, and DFT often gives such a metal moments that the real one lacks, so this one's may not be real.", "The ground state's bands, in r²SCAN+rVV10, touch or overlap only slightly, and that functional can close a real gap.", "Spin–orbit coupling takes the ground state's density of states at the Fermi level from 0.07 to 0.12 per eV per atom."]}, "run_times": {"this_property": ["r²SCAN+rVV10 single point with electric field gradients, 2 runs (10 atoms, spin-polarised): 26 s (768 k-points) and 60 s (1,728 k-points) on 16 vCPUs (AMD EPYC).", "r²SCAN+rVV10 single point (10 atoms, 512 k-points, spin-polarised): 47 s on 16 vCPUs (Intel Xeon).", "Together these used 35 vCPU-minutes."]}}